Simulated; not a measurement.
{"formula": "NaNpO3", "space_group": "Cc", "property": "magnetic ground state among collinear orders", "method": {"name": "r²SCAN", "program": "dft", "known_error": "On compounds of Ce, Yb and the actinides in our tests, it told rightly whether a magnet has a net moment or is an antiferromagnet in 29 of 41, and gave moments to 30 of 43 that have no magnetic order."}, "notes": ["The moments are spins alone, and a site's is that within a sphere whose radius is about 0.4 of its atom's shortest bond.", "A label such as O3 counts that element's sites, in the structure's order.", "The values with spin–orbit coupling rest on a further run, with no atom moved and the spins started along c. All the others leave it out. A small change in an actinide's spin doesn't show that the coupling matters little.", "A partly filled 5f shell has several states in r²SCAN, and a calculation can end in one that is up to 0.1 eV per atom above the lowest, with another gap and another ranking of the magnetic orders. An order of the 5f electrons can distort a crystal far more here than it really does: in our tests it strained a cubic one by 3.5%.", "The moments on neptunium are the spins alone, without the orbital moment, which opposes the spin and is usually as large or larger. The real moments on neptunium, and their order, may be quite different, or they may vanish.", "r²SCAN puts the filled 5f levels of neptunium too high and the empty ones too low, so the real gap may be much wider than r²SCAN's, as it was by 1.5 to 2 eV in our tests of three dioxides.", "With spin–orbit coupling a gap in r²SCAN is usually too narrow, so it needn't be nearer the real one than the gap without."], "caution": "Some of these results are doubtful; see the notes after them.", "values": {"magnetic_order": "ferromagnetic", "kind_of_order_is_decided_in_this_method": false, "net_moment_μB_per_formula_unit": 2.0, "magnetisation_T": 0.33, "site_moments_μB": {"Np": 1.75, "O3": -0.06, "O1": -0.08, "O2": -0.08}, "with_spin_orbit": {"sizes_of_spin_moments_μB": {"Np": 1.61}, "net_spin_moment_μB_per_formula_unit": 1.87}, "without_it_on_the_same_k_points": {"sizes_of_spin_moments_μB": {"Np": 1.75}, "net_spin_moment_μB_per_formula_unit": 2.0}, "list_of_orders_from_another_structure_or_filling": [{"order": "spins opposed in 1/3 of the Np–Np pairs at 4.13 Å and 1/3 at 5.90 Å", "energy_meV_per_magnetic_atom": -118}, {"order": "spins opposed in half of the Np–Np pairs at 4.13 Å and 1/3 at 5.90 Å", "energy_meV_per_magnetic_atom": -114}, {"order": "spins opposed in 1/3 of the Np–Np pairs at 4.13 Å and 2/3 at 5.90 Å", "energy_meV_per_magnetic_atom": -112}, {"order": "spins opposed in 2/3 of the Np–Np pairs at 4.13 Å and 2/3 at 5.90 Å", "energy_meV_per_magnetic_atom": -109}, {"order": "parallel spins", "energy_meV_per_magnetic_atom": 0}]}, "structure": {"cell": {"a": 10.139, "b": 5.716, "c": 6.022, "beta": 124.98}, "sites": [["Na", "4a", 0, 0.2499, 0], ["Np", "4a", 0.2288, 0.25, 0.681], ["O", "4a", 0.1744, 0.0283, 0.9369], ["O", "4a", 0.273, 0.4598, 0.4034], ["O", "4a", 0.4792, 0.1545, 0.9156]], "relaxed_in": "r²SCAN", "starting_structure": "a calculated one, made by putting other elements into a structure from the Materials Project or the Crystallography Open Database and relaxing it with the learned potential PET-OMat"}, "ground_state": {"method": "r²SCAN", "program": "dft", "energy_above_hull_meV_per_atom": 51}, "notes_on_the_results": {"notes": ["By their coarse meshes of k-points, the list's energies can be several meV off.", "The crystal's relaxation began in space group R3c with 10 atoms in the primitive cell, and didn't keep that symmetry.", "Another structure of this formula, one built by analogy with a form of NaUO₃, in space group Pnma, lies 7 meV per atom below the crystal.", "The magnetic order is undecided, since an order that lay near or below parallel spins in rougher runs has no final run on this structure. The values are for the lowest that has one. The pairs that O bridges at over 140° are Np–O–Np at 4.15 Å (148 to 150°).", "This is the lowest state found from nine collinear starts. The list's distances and energies, per Np, are from rougher runs with fewer k-points, on the structure to which parallel spins first relaxed. With the two compared states relaxed and with the full k-points, the best other state lies 9.3 meV per Np higher. The list leaves out further states, from −107 up. In the list, the state at 0 is a metal.", "Parallel spins gain 230 meV per Np by a distortion that changes the crystal's symmetry, to which an opposed order led. Much of that gain may come from another filling of the f orbitals, and not from the atoms' moves.", "Another order, which lay 114 meV per Np below parallel spins in the rougher runs, has no final run on this state's structure. So their lead may be smaller.", "The list is from before parallel spins gained 230 meV per Np, so its differences hold much of that gain, and aren't couplings of the spins."]}}